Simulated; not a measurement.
{"material": "Ni on InGaAs₂(001)", "family": "semiconductors under one contact", "design": {"semiconductor": "InGaAs2", "face": "(001)", "contact": "Ni"}, "name": "Ni on InGaAs₂(001)", "semiconductor": "InGaAs2", "semiconductor_face": "(001)", "contact": "Ni", "contact_structure": "fcc", "contact_space_group": "Fm-3m", "spin": "collinear, started from parallel moments", "terminating_element": null, "segregated_element": null, "method": "Periodic cells of alternating semiconductor and contact, each with two interfaces and its own orientation of the contact, which takes the strain. The learned potential PET-MAD chose each cell's endings and arrangement. Our DFT code then relaxed all but the semiconductor's middle in r²SCAN (PAW, 480 eV). A barrier joins r²SCAN's Fermi level to the bulk's HSE06 band edges through the electrostatic potential in that middle, with spin–orbit coupling in the valence edge. It and the interface energy are means of the cell's two interfaces. The interface energy is against the bulk semiconductor and the strained contact, whose strain energy is r²SCAN's, at the chemical potentials given, which are in the middle of any range that is left free, and against the pure element for any added atoms. What any stress in that crystal adds to their difference is taken out. The comparison with measurements doesn't test that strain energy. The interface energy with no reservoir has each cell at the potentials that favour it least, of those that the two crystals allow with the difference between the two mixed elements held as given. A relaxation has settled once its forces are under 0.12 eV/Å and the next step promises under 0.03 eV, or once they are under 0.35 eV/Å and two steps have gained under 0.03 eV.", "check_against_measurements": {"summary": "The calculated electron barriers were compared with 84 published values, for cleanly laid metals and a few silicides on 16 semiconductors, and their difference between two semiconductors under one contact was 0.42 eV off (root mean square), or 0.38 eV without two partly finished cases. Diamond, SiC, GaN and ZnO were then set aside, as their barriers had been 0.6 to 1.2 eV off in separate checks of changing the contact, and on the other eleven it was 0.30 eV off, against 0.58 eV for predicting none, with barriers that were 0.16 eV too low on average, and nearly 0.4 eV on ZnS, ZnTe and CdTe. The difference between two contacts on one III–V crystal was worse than predicting none, and so was that between two nitrides or other such compounds on Si or Ge. On Ge, counting a later comparison, six of the seven contacts that were calculated under 0.35 eV measure 0.49 to 0.60. The ordered alloys, InAs, GaSb, AlSb, AlP, BP, BAs, BeTe, CdSe, the polar faces of CdS, compound contacts on any of these but Si and Ge, hole barriers, interface energies and the effect of changing the face are unchecked.", "properties": {"electron barrier": {"bar": "missed, with an error in a change of 0.42 eV, against a bar of 0.40 and 1.50 for predicting no change, once two partly finished cases are counted", "least_change_taken_as_resolved": "0.45 eV"}}, "failed": {"a barrier's change between two contacts on one III–V crystal": "an error in a change of 0.22 eV, against a bar of 0.40 and 0.17 for predicting no change", "a barrier's change between two nitrides or other such compounds on Si or Ge": "an error in a change of 0.36 eV, against a bar of 0.40 and 0.26 for predicting no change"}}, "notes": ["arsenic's chemical potential is against its layers as r²SCAN relaxed them, which lie much further apart than in grey arsenic", "every interface is clean and at 0 K; the search lets the outer 3 to 4 Å of each crystal mix, which for a reactive metal can take up most or all of the contact, as that may be only 11 Å thick", "the search is short and can miss the lowest arrangement, and the barriers have no image lowering or band bending", "the k-mesh is shifted to leave out the zone's centre, so states at a band's very edge aren't sampled; a negative barrier means that the Fermi level lies in the band, and its size is rough", "VASP supplied the band edges' small steps from the k-mesh to the true extrema, and the spin–orbit shift", "the two mixed elements' chemical potentials differ as the energies of formation of InAs and GaAs do, or as nearly as the contact allows", "InGaAs₂ is an ordered crystal, which stands for the alloy with equal parts"], "caution": "Some of these results are doubtful; see the notes after them.", "electron_barrier_eV": 0.09, "hole_barrier_eV": 0.43, "hse06_band_gap_eV": 0.52, "interface_energy_J_per_m2": 0.67, "interface_energy_with_no_reservoir_J_per_m2": 0.78, "values_are": "means over the cells", "cells_without_a_result": 0, "barrier_standard_error_eV": 0.08, "barrier_standard_error_is": "from the difference between a cell's two interfaces", "chemical_potentials_against_the_elements_eV": {"In": -0.36, "Ga": -0.49, "As": -0.36, "Ni": 0.0}, "cells": [{"contact_face": "(311)", "contact_strains_percent": [1.9, 1.4], "area_angstrom2": 103.5, "formula": "As54Ga26In24Ni121", "electron_barrier_eV": 0.07, "hole_barrier_eV": 0.45, "interface_energy_J_per_m2": 0.65, "rough_electron_barriers_at_the_semiconductors_upper_and_lower_faces_from_the_field_in_its_middle_eV": [0.13, 0.0], "k_mesh": [4, 2, 1], "largest_force_eV_per_angstrom": 0.07, "relaxation_settled": true, "thickest_mixed_layer_angstrom": 1.5, "contact_atoms": 121, "contact_atoms_over_3.6_angstrom_from_the_semiconductors": 66, "structure_from_the_learned_potential": {"lattice_angstrom": [[8.308, 0.0, 0.0], [0.0, 12.462, 0.0], [-2.434, -3.195, 37.085]], "species": ["Ni", "Ni", "Ni", "Ni", "Ni", "Ni", "Ni", "Ni", "Ni", "Ni", "Ni", "Ni", "Ni", "Ni", "Ni", "Ni", "Ni", "Ni", "Ni", "Ni", "Ni", "Ni", "Ni", "Ni", "Ni", "Ni", "Ni", "Ni", "Ni", "Ni", "Ga", "Ni", "Ni", "Ni", "Ni", "Ni", "Ni", "Ni", "Ni", "Ni", "As", "As", "As", "As", "As", "As", "Ni", "In", "In", "In", "In", "In", "In", "As", "As", "As", "As", "As", "As", "Ga", "Ga", "Ga", "Ga", "Ga", "Ga", "As", "As", "As", "As", "As", "As", "In", "In", "In", "In", "In", "In", "As", "As", "As", "As", "As", "As", "Ga", "Ga", "Ga", "Ga", "Ga", "Ga", "As", "As", "As", "As", "As", "As", "In", "In", "In", "In", "In", "In", "As", "As", "As", "As", "As", "As", "Ga", "Ga", "Ga", "Ga", "Ga", "Ga", "As", "As", "As", "As", "As", "As", "In", "In", "In", "In", "In", "In", "As", "As", "As", "As", "As", "As", "Ga", "Ga", "Ga", "Ga", "Ga", "Ga", "As", "Ga", "Ni", "Ni", "As", "As", "As", "As", "Ni", "Ni", "Ni", "Ni", "Ni", "Ni", "Ni", "Ni", "Ni", "As", "Ni", "Ni", "Ni", "Ni", "Ni", "Ni", "Ni", "Ni", "Ni", "Ni", "Ni", "Ni", "Ni", "Ni", "Ni", "Ni", "Ni", "Ni", "Ni", "Ni", "Ni", "Ni", "Ni", "Ni", "Ni", "Ni", "Ni", "Ni", "Ni", "Ni", "Ni", "Ni", "Ni", "Ni", "Ni", "Ni", "Ni", "Ni", "Ni", "Ni", "Ni", "Ni", "Ni", "Ni", "Ni", "Ni", "Ni", "Ni", "Ni", "Ni", "Ni", "Ni", "Ni", "Ni", "Ni", "Ni", "Ni", "Ni", "Ni", "Ni", "Ni", "Ni", "Ni", "Ni", "Ni", "Ni", "Ni", "Ni", "Ni", "Ni"], "cartesian_positions_angstrom": [[0.6, 2.359, -15.874], [0.607, 4.886, -15.876], [0.599, 9.866, -15.857], [0.605, 7.352, -15.862], [4.747, 11.078, -15.842], [4.742, 1.139, -15.84], [4.749, 6.122, -15.853], [4.738, 3.616, -15.832], [4.744, 8.608, -15.828], [0.592, 12.345, -15.827], [6.588, 4.85, -14.833], [2.473, 6.124, -14.826], [2.449, 8.616, -14.804], [6.598, 12.331, -14.791], [2.439, 3.632, -14.805], [6.587, 7.376, -14.798], [6.577, 2.362, -14.788], [6.582, 9.843, -14.757], [2.427, 11.104, -14.746], [2.416, 1.139, -14.732], [0.123, 3.617, -13.92], [4.269, 12.336, -13.882], [0.113, 8.607, -13.886], [0.164, 6.11, -13.811], [4.337, 4.897, -13.794], [0.182, 1.161, -13.782], [0.186, 11.076, -13.776], [4.354, 7.34, -13.771], [4.34, 9.862, -13.753], [4.298, 2.352, -13.757], [6.245, 6.06, -12.804], [2.038, 7.337, -12.727], [6.184, 1.126, -12.696], [2.038, 4.943, -12.705], [2.031, 9.862, -12.67], [6.2, 11.046, -12.657], [1.971, 2.47, -12.659], [6.223, 3.584, -12.583], [2.138, 12.397, -12.351], [6.267, 8.491, -12.275], [8.044, 12.356, -11.94], [3.856, 8.58, -11.916], [3.872, 3.697, -11.913], [4.498, 12.34, -11.692], [0.155, 3.873, -11.716], [0.317, 8.576, -11.682], [0.109, 6.212, -11.325], [2.531, 6.166, -10.46], [6.194, 2.152, -10.332], [2.029, 10.731, -10.256], [2.03, 1.664, -10.265], [6.186, 10.174, -10.232], [6.23, 6.832, -10.117], [0.211, 6.25, -8.814], [4.134, 2.044, -8.672], [8.263, 2.029, -8.669], [4.104, 10.39, -8.629], [8.274, 10.449, -8.632], [4.253, 6.243, -8.561], [-0.056, 0.018, -7.228], [8.335, 4.159, -7.391], [8.348, 8.324, -7.361], [4.155, 12.465, -7.271], [4.18, 4.08, -7.261], [4.121, 8.359, -7.227], [6.196, 0.0, -5.888], [6.281, 4.155, -5.951], [6.261, 8.302, -5.954], [2.064, 12.465, -5.922], [2.074, 4.163, -5.95], [2.052, 8.303, -5.908], [6.231, 10.385, -4.323], [6.231, 2.077, -4.323], [6.231, 6.231, -4.323], [2.077, 10.385, -4.323], [2.077, 2.077, -4.323], [2.077, 6.231, -4.323], [0.0, 10.385, -2.726], [8.308, 2.077, -2.726], [8.308, 6.231, -2.726], [4.154, 10.385, -2.726], [4.154, 2.077, -2.726], [4.154, 6.231, -2.726], [0.0, 0.0, -1.363], [8.308, 4.154, -1.363], [8.308, 8.308, -1.363], [4.154, 12.462, -1.363], [4.154, 4.154, -1.363], [4.154, 8.308, -1.363], [6.231, 0.0, 0.0], [6.231, 4.154, 0.0], [6.231, 8.308, 0.0], [2.077, 12.462, 0.0], [2.077, 4.154, 0.0], [2.077, 8.308, 0.0], [6.231, 10.385, 1.597], [6.231, 2.077, 1.597], [6.231, 6.231, 1.597], [2.077, 10.385, 1.597], [2.077, 2.077, 1.597], [2.077, 6.231, 1.597], [0.0, 10.385, 3.195], [8.308, 2.077, 3.195], [8.308, 6.231, 3.195], [4.154, 10.385, 3.195], [4.154, 2.077, 3.195], [4.154, 6.231, 3.195], [0.0, 0.0, 4.557], [8.308, 4.154, 4.557], [8.308, 8.308, 4.557], [4.154, 12.462, 4.557], [4.154, 4.154, 4.557], [4.154, 8.308, 4.557], [6.224, 0.019, 5.924], [6.245, 4.144, 5.92], [6.222, 8.287, 5.935], [2.08, 12.428, 5.933], [2.074, 4.156, 5.938], [2.082, 8.316, 5.922], [6.102, 10.395, 7.485], [2.081, 2.047, 7.503], [2.099, 6.257, 7.523], [6.288, 2.09, 7.543], [6.28, 6.194, 7.537], [2.055, 10.359, 7.567], [8.198, 10.357, 9.064], [4.172, 2.12, 9.088], [4.188, 6.228, 9.108], [0.044, 6.269, 9.152], [0.05, 2.037, 9.176], [4.114, 10.379, 9.236], [4.227, 0.083, 10.472], [0.445, 4.176, 10.495], [8.177, 12.385, 10.524], [3.849, 4.175, 10.534], [4.55, 8.249, 10.558], [7.882, 8.342, 10.562], [1.333, 10.35, 11.815], [6.223, 0.169, 12.08], [2.14, 4.17, 12.084], [6.252, 7.983, 12.129], [6.299, 5.706, 12.146], [6.321, 2.833, 12.176], [2.197, 1.702, 12.2], [2.189, 6.621, 12.207], [3.974, 0.268, 12.88], [8.107, 4.21, 12.882], [3.984, 7.991, 12.942], [8.192, 11.679, 12.963], [4.077, 2.931, 12.994], [8.212, 1.658, 13.001], [4.086, 5.414, 13.004], [8.153, 9.144, 13.002], [8.239, 6.718, 13.034], [4.072, 10.353, 13.244], [1.791, 10.4, 14.062], [5.894, 1.604, 14.094], [5.917, 4.179, 14.092], [1.745, 0.407, 14.099], [1.75, 7.94, 14.109], [1.724, 2.943, 14.136], [5.918, 9.167, 14.155], [1.723, 5.397, 14.142], [5.92, 11.591, 14.157], [5.881, 6.71, 14.178], [3.629, 1.656, 15.08], [7.8, 10.4, 15.093], [7.774, 2.924, 15.089], [3.616, 6.671, 15.111], [7.778, 5.42, 15.105], [7.787, 0.414, 15.104], [3.617, 4.167, 15.108], [7.786, 7.924, 15.128], [3.619, 11.663, 15.16], [3.613, 9.124, 15.184], [5.47, 2.915, 16.138], [1.33, 11.639, 16.159], [1.327, 9.164, 16.168], [1.321, 1.666, 16.15], [5.465, 5.408, 16.158], [1.319, 6.672, 16.161], [5.482, 0.43, 16.171], [1.31, 4.167, 16.173], [5.473, 7.909, 16.204], [5.484, 10.392, 16.215], [3.18, 5.411, 17.156], [7.338, 4.166, 17.142], [3.175, 7.891, 17.198], [7.335, 6.656, 17.165], [3.179, 10.401, 17.201], [7.35, 9.154, 17.162], [3.187, 0.441, 17.177], [7.353, 11.644, 17.153], [3.187, 2.916, 17.15], [7.345, 1.678, 17.147], [5.036, 6.653, 18.209], [0.882, 5.422, 18.198], [5.028, 9.147, 18.23], [0.882, 7.91, 18.211], [5.04, 11.644, 18.212], [0.886, 10.397, 18.218], [5.046, 1.678, 18.196], [0.893, 0.425, 18.199], [5.04, 4.164, 18.19], [0.892, 2.915, 18.191], [6.9, 7.91, 19.204], [2.741, 6.644, 19.216], [6.903, 10.388, 19.196], [2.738, 9.145, 19.222], [6.911, 0.429, 19.187], [2.745, 11.65, 19.218], [6.912, 2.925, 19.182], [2.754, 1.676, 19.212], [6.902, 5.41, 19.196], [2.751, 4.17, 19.198], [0.443, 9.153, 20.275], [4.595, 7.893, 20.259], [0.44, 11.637, 20.255], [4.597, 10.392, 20.253], [0.459, 1.672, 20.227], [4.612, 0.419, 20.234], [0.458, 4.172, 20.225], [4.603, 2.927, 20.235], [0.441, 6.668, 20.251], [4.608, 5.416, 20.242]]}, "structure_relaxed_in_r2scan": {"lattice_angstrom": [[8.308, 0.0, 0.0], [0.0, 12.462, 0.0], [-2.356, -3.195, 37.191]], "species": ["Ni", "Ni", "Ni", "Ni", "Ni", "Ni", "Ni", "Ni", "Ni", "Ni", "Ni", "Ni", "Ni", "Ni", "Ni", "Ni", "Ni", "Ni", "Ni", "Ni", "Ni", "Ni", "Ni", "Ni", "Ni", "Ni", "Ni", "Ni", "Ni", "Ni", "Ga", "Ni", "Ni", "Ni", "Ni", "Ni", "Ni", "Ni", "Ni", "Ni", "As", "As", "As", "As", "As", "As", "Ni", "In", "In", "In", "In", "In", "In", "As", "As", "As", "As", "As", "As", "Ga", "Ga", "Ga", "Ga", "Ga", "Ga", "As", "As", "As", "As", "As", "As", "In", "In", "In", "In", "In", "In", "As", "As", "As", "As", "As", "As", "Ga", "Ga", "Ga", "Ga", "Ga", "Ga", "As", "As", "As", "As", "As", "As", "In", "In", "In", "In", "In", "In", "As", "As", "As", "As", "As", "As", "Ga", "Ga", "Ga", "Ga", "Ga", "Ga", "As", "As", "As", "As", "As", "As", "In", "In", "In", "In", "In", "In", "As", "As", "As", "As", "As", "As", "Ga", "Ga", "Ga", "Ga", "Ga", "Ga", "As", "Ga", "Ni", "Ni", "As", "As", "As", "As", "Ni", "Ni", "Ni", "Ni", "Ni", "Ni", "Ni", "Ni", "Ni", "As", "Ni", "Ni", "Ni", "Ni", "Ni", "Ni", "Ni", "Ni", "Ni", "Ni", "Ni", "Ni", "Ni", "Ni", "Ni", "Ni", "Ni", "Ni", "Ni", "Ni", "Ni", "Ni", "Ni", "Ni", "Ni", "Ni", "Ni", "Ni", "Ni", "Ni", "Ni", "Ni", "Ni", "Ni", "Ni", "Ni", "Ni", "Ni", "Ni", "Ni", "Ni", "Ni", "Ni", "Ni", "Ni", "Ni", "Ni", "Ni", "Ni", "Ni", "Ni", "Ni", "Ni", "Ni", "Ni", "Ni", "Ni", "Ni", "Ni", "Ni", "Ni", "Ni", "Ni", "Ni", "Ni", "Ni", "Ni", "Ni", "Ni", "Ni"], "cartesian_positions_angstrom": [[0.588, 2.364, -15.892], [0.592, 4.883, -15.897], [0.587, 9.862, -15.881], [0.594, 7.35, -15.888], [4.735, 11.085, -15.867], [4.736, 1.137, -15.866], [4.74, 6.122, -15.884], [4.732, 3.613, -15.867], [4.742, 8.616, -15.862], [0.594, 12.345, -15.856], [6.59, 4.843, -14.859], [2.477, 6.121, -14.853], [2.444, 8.616, -14.836], [6.592, 12.337, -14.824], [2.435, 3.632, -14.838], [6.591, 7.376, -14.83], [6.586, 2.371, -14.813], [6.59, 9.839, -14.785], [2.441, 11.11, -14.777], [2.435, 1.134, -14.767], [0.138, 3.616, -13.91], [4.294, 12.344, -13.873], [0.128, 8.609, -13.884], [0.177, 6.107, -13.837], [4.35, 4.898, -13.816], [0.204, 1.154, -13.805], [0.197, 11.089, -13.806], [4.361, 7.342, -13.799], [4.351, 9.862, -13.781], [4.317, 2.362, -13.788], [6.261, 6.061, -12.795], [2.029, 7.334, -12.752], [6.201, 1.124, -12.717], [2.039, 4.943, -12.723], [2.034, 9.845, -12.703], [6.212, 11.06, -12.686], [1.999, 2.479, -12.693], [6.228, 3.595, -12.565], [2.158, 12.396, -12.355], [6.257, 8.504, -12.3], [8.044, 12.36, -11.924], [3.839, 8.561, -11.9], [3.88, 3.722, -11.899], [4.524, 12.346, -11.656], [0.164, 3.859, -11.681], [0.309, 8.569, -11.656], [0.126, 6.19, -11.326], [2.527, 6.181, -10.464], [6.188, 2.14, -10.335], [2.023, 10.734, -10.275], [2.026, 1.643, -10.284], [6.175, 10.171, -10.249], [6.247, 6.872, -10.115], [0.212, 6.245, -8.787], [4.123, 2.048, -8.654], [8.263, 2.027, -8.651], [4.095, 10.384, -8.614], [8.27, 10.447, -8.618], [4.259, 6.23, -8.563], [-0.063, 0.013, -7.224], [8.325, 4.164, -7.382], [8.348, 8.318, -7.357], [4.152, 12.459, -7.27], [4.173, 4.08, -7.251], [4.122, 8.351, -7.226], [6.191, -0.0, -5.878], [6.273, 4.154, -5.94], [6.26, 8.303, -5.945], [2.058, 12.465, -5.915], [2.068, 4.163, -5.941], [2.051, 8.303, -5.901], [6.231, 10.385, -4.323], [6.231, 2.077, -4.323], [6.231, 6.231, -4.323], [2.077, 10.385, -4.323], [2.077, 2.077, -4.323], [2.077, 6.231, -4.323], [0.0, 10.385, -2.726], [8.308, 2.077, -2.726], [8.308, 6.231, -2.726], [4.154, 10.385, -2.726], [4.154, 2.077, -2.726], [4.154, 6.231, -2.726], [0.0, 0.0, -1.363], [8.308, 4.154, -1.363], [8.308, 8.308, -1.363], [4.154, 12.462, -1.363], [4.154, 4.154, -1.363], [4.154, 8.308, -1.363], [6.231, 0.0, 0.0], [6.231, 4.154, 0.0], [6.231, 8.308, 0.0], [2.077, 12.462, 0.0], [2.077, 4.154, 0.0], [2.077, 8.308, 0.0], [6.231, 10.385, 1.597], [6.231, 2.077, 1.597], [6.231, 6.231, 1.597], [2.077, 10.385, 1.597], [2.077, 2.077, 1.597], [2.077, 6.231, 1.597], [0.0, 10.385, 3.195], [8.308, 2.077, 3.195], [8.308, 6.231, 3.195], [4.154, 10.385, 3.195], [4.154, 2.077, 3.195], [4.154, 6.231, 3.195], [0.0, 0.0, 4.557], [8.308, 4.154, 4.557], [8.308, 8.308, 4.557], [4.154, 12.462, 4.557], [4.154, 4.154, 4.557], [4.154, 8.308, 4.557], [6.22, 0.026, 5.912], [6.244, 4.145, 5.914], [6.218, 8.283, 5.916], [2.079, 12.433, 5.92], [2.072, 4.157, 5.922], [2.081, 8.313, 5.909], [6.071, 10.394, 7.461], [2.074, 2.054, 7.498], [2.088, 6.251, 7.516], [6.283, 2.088, 7.544], [6.277, 6.2, 7.534], [2.046, 10.361, 7.543], [8.177, 10.356, 9.002], [4.162, 2.143, 9.082], [4.178, 6.233, 9.096], [0.037, 6.284, 9.144], [0.042, 2.022, 9.17], [4.088, 10.383, 9.208], [4.256, 0.089, 10.456], [0.44, 4.174, 10.458], [8.166, 12.339, 10.515], [3.843, 4.192, 10.528], [4.576, 8.266, 10.528], [7.884, 8.386, 10.543], [1.342, 10.364, 11.795], [6.209, 0.176, 12.054], [2.115, 4.183, 12.06], [6.257, 7.97, 12.098], [6.273, 5.689, 12.118], [6.3, 2.827, 12.136], [2.178, 1.722, 12.17], [2.179, 6.622, 12.177], [3.941, 0.285, 12.878], [8.079, 4.202, 12.869], [3.971, 8.001, 12.926], [8.173, 11.678, 12.958], [4.062, 2.933, 12.971], [8.21, 1.673, 12.997], [4.066, 5.42, 12.986], [8.14, 9.156, 13.006], [8.228, 6.711, 13.017], [4.027, 10.369, 13.179], [1.758, 10.406, 14.066], [5.881, 1.617, 14.098], [5.893, 4.176, 14.101], [1.724, 0.428, 14.116], [1.729, 7.923, 14.122], [1.714, 2.95, 14.141], [5.891, 9.16, 14.136], [1.708, 5.4, 14.143], [5.882, 11.6, 14.145], [5.872, 6.705, 14.168], [3.622, 1.662, 15.091], [7.77, 10.396, 15.098], [7.764, 2.922, 15.102], [3.613, 6.674, 15.118], [7.766, 5.421, 15.108], [7.77, 0.414, 15.101], [3.604, 4.168, 15.102], [7.767, 7.921, 15.117], [3.597, 11.667, 15.168], [3.596, 9.131, 15.174], [5.459, 2.917, 16.149], [1.31, 11.638, 16.168], [1.309, 9.163, 16.171], [1.308, 1.665, 16.16], [5.457, 5.406, 16.162], [1.303, 6.673, 16.172], [5.468, 0.427, 16.17], [1.3, 4.174, 16.178], [5.46, 7.914, 16.196], [5.464, 10.387, 16.204], [3.177, 5.41, 17.169], [7.333, 4.168, 17.159], [3.168, 7.89, 17.207], [7.326, 6.661, 17.184], [3.17, 10.399, 17.208], [7.336, 9.15, 17.177], [3.177, 0.445, 17.193], [7.34, 11.641, 17.166], [3.176, 2.92, 17.167], [7.332, 1.676, 17.169], [5.05, 6.658, 18.224], [0.89, 5.424, 18.232], [5.041, 9.149, 18.26], [0.893, 7.915, 18.237], [5.051, 11.642, 18.234], [0.892, 10.395, 18.239], [5.051, 1.678, 18.219], [0.894, 0.423, 18.234], [5.047, 4.164, 18.22], [0.902, 2.916, 18.212], [6.936, 7.911, 19.255], [2.779, 6.651, 19.26], [6.936, 10.39, 19.248], [2.781, 9.149, 19.263], [6.942, 0.43, 19.238], [2.778, 11.647, 19.258], [6.941, 2.923, 19.232], [2.784, 1.673, 19.255], [6.94, 5.409, 19.244], [2.784, 4.176, 19.25], [0.511, 9.155, 20.321], [4.657, 7.891, 20.32], [0.499, 11.634, 20.312], [4.66, 10.396, 20.314], [0.514, 1.674, 20.283], [4.671, 0.421, 20.28], [0.513, 4.173, 20.285], [4.661, 2.924, 20.294], [0.501, 6.672, 20.309], [4.672, 5.416, 20.288]]}}, {"contact_face": "(311)", "contact_strains_percent": [6.8, -3.4], "area_angstrom2": 51.8, "formula": "As27Ga12In12Ni59", "electron_barrier_eV": 0.03, "hole_barrier_eV": 0.48, "interface_energy_J_per_m2": 0.43, "rough_electron_barriers_at_the_semiconductors_upper_and_lower_faces_from_the_field_in_its_middle_eV": [-0.18, 0.25], "k_mesh": [6, 4, 1], "largest_force_eV_per_angstrom": 0.06, "relaxation_settled": true, "thickest_mixed_layer_angstrom": 0.8, "contact_atoms": 59, "contact_atoms_over_3.6_angstrom_from_the_semiconductors": 30, "structure_from_the_learned_potential": {"lattice_angstrom": [[4.154, 4.154, 0.0], [-8.308, 4.154, 0.0], [-3.43, -0.014, 36.215]], "species": ["Ni", "Ni", "Ni", "Ni", "Ni", "Ni", "Ni", "Ni", "Ni", "Ni", "Ni", "Ni", "Ni", "Ni", "Ni", "As", "As", "Ni", "Ni", "As", "In", "In", "In", "As", "As", "As", "Ga", "Ga", "Ga", "As", "As", "As", "In", "In", "In", "As", "As", "As", "Ga", "Ga", "Ga", "As", "As", "As", "In", "In", "In", "As", "As", "As", "Ga", "Ga", "Ga", "As", "As", "As", "In", "In", "In", "As", "As", "As", "Ga", "Ga", "Ga", "Ni", "Ni", "As", "As", "As", "Ni", "Ni", "Ni", "Ni", "Ni", "Ni", "Ni", "Ni", "Ni", "Ni", "Ni", "Ni", "Ni", "Ni", "Ni", "Ni", "Ni", "Ni", "Ni", "Ni", "Ni", "Ni", "Ni", "Ni", "Ni", "Ni", "Ni", "Ni", "Ni", "Ni", "Ni", "Ni", "Ni", "Ni", "Ni", "Ni", "Ni", "Ni", "Ni", "Ni"], "cartesian_positions_angstrom": [[-1.674, 1.557, -15.077], [-0.007, 5.727, -15.057], [-2.517, 5.754, -15.036], [0.814, 1.547, -15.032], [-5.032, 5.736, -14.996], [-1.395, 3.847, -14.15], [1.113, 3.744, -14.084], [-3.872, 3.848, -14.068], [3.539, 3.797, -14.052], [-6.413, 3.828, -13.98], [-2.863, 1.946, -12.992], [-0.435, 1.98, -12.932], [-3.635, 6.115, -12.872], [-1.175, 6.148, -12.888], [-6.178, 5.913, -12.739], [-0.015, 4.224, -12.149], [-7.82, 4.196, -12.025], [-2.352, 4.118, -11.983], [2.309, 4.163, -11.963], [-4.692, 4.13, -11.969], [-2.053, 2.08, -10.358], [-2.133, 6.024, -10.295], [2.104, 2.39, -10.172], [-0.002, 6.219, -8.698], [-0.018, 2.089, -8.65], [-4.136, 6.238, -8.597], [-4.156, 4.124, -7.295], [0.018, 0.021, -7.268], [-0.008, 4.169, -7.295], [-6.218, 4.155, -5.912], [2.076, 4.157, -5.925], [-2.079, 4.152, -5.922], [-2.077, 6.231, -4.323], [2.077, 2.077, -4.323], [-2.077, 2.077, -4.323], [0.0, 6.231, -2.726], [-4.154, 6.231, -2.726], [0.0, 2.077, -2.726], [-4.154, 4.154, -1.363], [0.0, 0.0, -1.363], [0.0, 4.154, -1.363], [-6.231, 4.154, 0.0], [2.077, 4.154, 0.0], [-2.077, 4.154, 0.0], [-2.077, 6.231, 1.597], [2.077, 2.077, 1.597], [-2.077, 2.077, 1.597], [0.0, 6.231, 3.195], [-4.154, 6.231, 3.195], [0.0, 2.077, 3.195], [-4.154, 4.154, 4.557], [0.0, 0.0, 4.557], [0.0, 4.154, 4.557], [-6.229, 4.126, 5.955], [2.072, 4.188, 5.92], [-2.076, 4.151, 5.942], [2.08, 2.107, 7.465], [-2.139, 2.087, 7.546], [-2.063, 6.196, 7.576], [0.0, 2.09, 9.054], [-4.186, 6.148, 9.084], [-0.006, 6.141, 9.235], [-4.627, 4.119, 10.586], [-7.833, 4.407, 10.6], [-0.006, 3.931, 10.712], [-4.196, 6.412, 11.378], [-3.993, 2.015, 11.658], [1.929, 2.448, 11.842], [-1.654, 1.95, 12.037], [-2.142, 6.003, 12.118], [-6.257, 4.322, 12.469], [-1.198, 4.102, 12.824], [3.678, 4.251, 12.811], [-3.729, 4.283, 12.831], [1.191, 4.273, 12.93], [-3.502, 6.533, 13.915], [-0.96, 6.572, 13.953], [-0.123, 2.279, 13.947], [-2.705, 2.375, 13.996], [-5.937, 6.462, 14.016], [-7.337, 4.567, 14.899], [-2.402, 4.623, 14.962], [-4.869, 4.599, 14.959], [2.596, 4.6, 14.98], [0.067, 4.603, 14.998], [-2.163, 6.864, 16.009], [-1.33, 2.717, 15.991], [1.167, 2.713, 16.007], [-4.633, 6.87, 16.027], [-3.838, 2.713, 16.048], [-1.094, 4.971, 17.044], [1.419, 4.97, 17.033], [-3.583, 4.969, 17.043], [-0.234, 0.818, 17.013], [-6.069, 4.974, 17.026], [0.006, 3.073, 18.04], [2.485, 3.078, 18.074], [-2.486, 3.07, 18.043], [-3.339, 7.236, 18.073], [-5.003, 3.078, 18.065], [1.049, 1.189, 19.116], [-4.766, 5.34, 19.116], [-1.425, 1.184, 19.104], [-2.268, 5.336, 19.094], [0.238, 5.334, 19.089], [-6.167, 3.441, 20.092], [-3.648, 3.426, 20.074], [-4.516, 7.606, 20.14], [-1.163, 3.435, 20.076], [1.307, 3.448, 20.123]]}, "structure_relaxed_in_r2scan": {"lattice_angstrom": [[4.154, 4.154, 0.0], [-8.308, 4.154, 0.0], [-3.416, -0.01, 36.283]], "species": ["Ni", "Ni", "Ni", "Ni", "Ni", "Ni", "Ni", "Ni", "Ni", "Ni", "Ni", "Ni", "Ni", "Ni", "Ni", "As", "As", "Ni", "Ni", "As", "In", "In", "In", "As", "As", "As", "Ga", "Ga", "Ga", "As", "As", "As", "In", "In", "In", "As", "As", "As", "Ga", "Ga", "Ga", "As", "As", "As", "In", "In", "In", "As", "As", "As", "Ga", "Ga", "Ga", "As", "As", "As", "In", "In", "In", "As", "As", "As", "Ga", "Ga", "Ga", "Ni", "Ni", "As", "As", "As", "Ni", "Ni", "Ni", "Ni", "Ni", "Ni", "Ni", "Ni", "Ni", "Ni", "Ni", "Ni", "Ni", "Ni", "Ni", "Ni", "Ni", "Ni", "Ni", "Ni", "Ni", "Ni", "Ni", "Ni", "Ni", "Ni", "Ni", "Ni", "Ni", "Ni", "Ni", "Ni", "Ni", "Ni", "Ni", "Ni", "Ni", "Ni", "Ni", "Ni"], "cartesian_positions_angstrom": [[-1.692, 1.547, -15.084], [-0.022, 5.718, -15.064], [-2.526, 5.725, -15.053], [0.799, 1.545, -15.05], [-5.032, 5.725, -15.025], [-1.415, 3.826, -14.149], [1.092, 3.743, -14.092], [-3.893, 3.834, -14.075], [3.519, 3.8, -14.073], [-6.432, 3.807, -14.028], [-2.846, 1.95, -12.997], [-0.406, 1.982, -12.93], [-3.65, 6.116, -12.906], [-1.156, 6.142, -12.908], [-6.17, 5.897, -12.757], [-0.02, 4.209, -12.114], [-7.818, 4.179, -12.002], [-2.359, 4.138, -11.967], [2.311, 4.175, -11.956], [-4.686, 4.13, -11.929], [-2.058, 2.089, -10.349], [-2.119, 6.061, -10.304], [2.113, 2.397, -10.172], [-0.0, 6.226, -8.676], [-0.016, 2.086, -8.641], [-4.123, 6.236, -8.588], [-4.152, 4.125, -7.286], [0.02, 0.02, -7.262], [-0.003, 4.168, -7.289], [-6.217, 4.157, -5.909], [2.079, 4.158, -5.917], [-2.076, 4.151, -5.915], [-2.077, 6.231, -4.323], [2.077, 2.077, -4.323], [-2.077, 2.077, -4.323], [0.0, 6.231, -2.726], [-4.154, 6.231, -2.726], [0.0, 2.077, -2.726], [-4.154, 4.154, -1.363], [0.0, 0.0, -1.363], [0.0, 4.154, -1.363], [-6.231, 4.154, 0.0], [2.077, 4.154, 0.0], [-2.077, 4.154, 0.0], [-2.077, 6.231, 1.597], [2.077, 2.077, 1.597], [-2.077, 2.077, 1.597], [0.0, 6.231, 3.195], [-4.154, 6.231, 3.195], [0.0, 2.077, 3.195], [-4.154, 4.154, 4.557], [0.0, 0.0, 4.557], [0.0, 4.154, 4.557], [-6.232, 4.121, 5.94], [2.071, 4.192, 5.901], [-2.074, 4.148, 5.917], [2.077, 2.11, 7.447], [-2.147, 2.089, 7.536], [-2.064, 6.182, 7.564], [0.001, 2.125, 9.037], [-4.195, 6.083, 9.049], [-0.016, 6.163, 9.222], [-4.646, 4.124, 10.579], [-7.834, 4.48, 10.621], [0.005, 3.95, 10.7], [-4.169, 6.472, 11.312], [-3.999, 2.016, 11.638], [1.961, 2.418, 11.834], [-1.65, 1.941, 12.016], [-2.155, 6.003, 12.097], [-6.273, 4.302, 12.5], [-1.214, 4.102, 12.804], [3.67, 4.244, 12.834], [-3.753, 4.3, 12.818], [1.19, 4.266, 12.909], [-3.494, 6.541, 13.932], [-0.946, 6.54, 13.949], [-0.128, 2.293, 13.963], [-2.702, 2.378, 13.991], [-5.936, 6.475, 14.028], [-7.348, 4.583, 14.915], [-2.4, 4.617, 14.953], [-4.873, 4.595, 14.961], [2.591, 4.604, 14.993], [0.083, 4.604, 14.999], [-2.15, 6.873, 16.002], [-1.321, 2.728, 16.002], [1.175, 2.719, 16.026], [-4.621, 6.875, 16.035], [-3.824, 2.716, 16.052], [-1.081, 4.98, 17.058], [1.414, 4.978, 17.064], [-3.572, 4.977, 17.048], [-0.236, 0.823, 17.036], [-6.063, 4.978, 17.041], [-0.001, 3.073, 18.074], [2.49, 3.077, 18.091], [-2.488, 3.074, 18.071], [-3.324, 7.236, 18.096], [-5.0, 3.076, 18.086], [1.053, 1.18, 19.141], [-4.763, 5.334, 19.143], [-1.428, 1.176, 19.146], [-2.274, 5.328, 19.129], [0.229, 5.33, 19.137], [-6.17, 3.435, 20.137], [-3.658, 3.424, 20.124], [-4.513, 7.593, 20.175], [-1.174, 3.436, 20.128], [1.303, 3.432, 20.162]]}}, {"contact_face": "(311)", "contact_strains_percent": [1.9, -3.5], "area_angstrom2": 69.0, "formula": "As32Ga16In16Ni85", "electron_barrier_eV": 0.24, "hole_barrier_eV": 0.28, "interface_energy_J_per_m2": 0.74, "rough_electron_barriers_at_the_semiconductors_upper_and_lower_faces_from_the_field_in_its_middle_eV": [0.45, 0.03], "depth_of_the_deepest_atom_whose_bonding_differs_from_the_bulks_angstrom": 4.4, "k_mesh": [4, 4, 1], "largest_force_eV_per_angstrom": 0.078, "relaxation_settled": true, "thickest_mixed_layer_angstrom": 2.1, "contact_atoms": 85, "contact_atoms_over_3.6_angstrom_from_the_semiconductors": 42, "structure_from_the_learned_potential": {"lattice_angstrom": [[-8.308, 0.0, 0.0], [-4.154, -8.308, 0.0], [1.83, 1.798, 35.483]], "species": ["Ni", "Ni", "Ni", "Ni", "Ni", "Ni", "Ni", "Ni", "Ni", "Ni", "Ni", "Ni", "Ni", "Ni", "Ni", "Ni", "Ni", "Ni", "Ni", "Ga", "Ni", "Ni", "Ni", "Ni", "Ni", "Ni", "Ni", "Ni", "As", "As", "As", "As", "In", "In", "In", "In", "As", "As", "As", "As", "Ga", "Ga", "Ga", "Ga", "As", "As", "As", "As", "In", "In", "In", "In", "As", "As", "As", "As", "Ga", "Ga", "Ga", "Ga", "As", "As", "As", "As", "In", "In", "In", "In", "As", "As", "As", "As", "Ga", "Ga", "Ga", "Ga", "As", "As", "As", "As", "In", "In", "In", "In", "As", "As", "Ni", "Ga", "Ni", "Ga", "Ni", "Ga", "As", "Ni", "Ni", "Ni", "Ni", "Ni", "Ni", "As", "Ni", "Ni", "Ni", "Ni", "Ni", "Ni", "Ni", "Ni", "Ni", "Ni", "Ni", "Ni", "Ni", "Ni", "Ni", "Ni", "Ni", "Ni", "Ni", "Ni", "Ni", "Ni", "Ni", "Ni", "Ni", "Ni", "Ni", "Ni", "Ni", "Ni", "Ni", "Ni", "Ni", "Ni", "Ni", "Ni", "Ni", "Ni", "Ni", "Ni", "Ni", "Ni", "Ni", "Ni", "Ni", "Ni", "Ni", "Ni", "Ni"], "cartesian_positions_angstrom": [[-4.634, -6.57, -15.944], [-8.793, -5.389, -15.94], [-8.768, -3.001, -15.936], [-0.468, -0.636, -15.919], [-8.775, -7.76, -15.912], [-4.614, -4.188, -15.913], [-4.607, -1.833, -15.898], [-2.351, -4.183, -14.842], [-6.496, -0.62, -14.836], [-6.518, -7.766, -14.847], [-6.521, -5.381, -14.849], [-10.669, -6.56, -14.832], [-2.351, -1.821, -14.826], [-6.478, -3.012, -14.82], [-8.352, -4.197, -13.898], [-4.267, -7.725, -13.835], [-4.252, -0.679, -13.813], [-8.399, -1.833, -13.815], [-8.449, -6.555, -13.812], [-4.329, -5.414, -13.796], [-4.274, -3.024, -13.732], [-6.278, -6.561, -12.76], [-6.208, -1.807, -12.742], [-1.949, -2.956, -12.682], [-10.335, -5.357, -12.676], [-10.262, -7.71, -12.608], [-1.935, -0.628, -12.602], [-6.176, -4.164, -12.298], [-7.99, -0.494, -11.885], [-8.023, -7.895, -11.871], [-8.52, -4.182, -11.705], [-3.773, -3.993, -11.695], [-10.4, -6.376, -10.322], [-6.189, -5.975, -10.301], [-2.076, -1.897, -10.299], [-6.205, -2.34, -10.267], [-4.142, -6.258, -8.67], [-8.305, -6.21, -8.676], [-4.142, -2.029, -8.656], [-8.31, -2.101, -8.652], [-8.336, -4.165, -7.277], [-4.13, -4.148, -7.311], [-4.151, 0.044, -7.283], [0.006, -0.021, -7.288], [-2.085, -4.156, -5.914], [-6.224, -4.155, -5.945], [-6.228, 0.005, -5.925], [-2.071, -0.002, -5.926], [-10.385, -6.231, -4.323], [-6.231, -6.231, -4.323], [-6.231, -2.077, -4.323], [-2.077, -2.077, -4.323], [-8.308, -6.231, -2.726], [-4.154, -6.231, -2.726], [-4.154, -2.077, -2.726], [-8.308, -2.077, -2.726], [-8.308, -4.154, -1.363], [-4.154, -4.154, -1.363], [-4.154, 0.0, -1.363], [0.0, 0.0, -1.363], [-2.077, -4.154, 0.0], [-6.231, -4.154, 0.0], [-6.231, 0.0, 0.0], [-2.077, 0.0, 0.0], [-10.385, -6.231, 1.597], [-6.231, -6.231, 1.597], [-6.231, -2.077, 1.597], [-2.077, -2.077, 1.597], [-8.308, -6.231, 3.195], [-4.154, -6.231, 3.195], [-4.154, -2.077, 3.195], [-8.308, -2.077, 3.195], [-8.308, -4.154, 4.557], [-4.154, -4.154, 4.557], [-4.154, 0.0, 4.557], [0.0, 0.0, 4.557], [-2.064, -4.168, 5.907], [-6.244, -4.132, 5.888], [-6.197, -0.001, 5.99], [-2.106, 0.0, 5.959], [-2.589, -2.106, 7.474], [-6.724, -6.186, 7.49], [-5.822, -2.119, 7.531], [-9.796, -6.2, 7.56], [-4.035, -5.779, 8.993], [-8.547, -2.273, 9.143], [-4.145, -3.322, 9.181], [-10.265, -4.398, 9.973], [-6.359, -2.172, 10.027], [-6.408, -4.611, 10.045], [-2.323, -1.531, 10.05], [-10.622, -8.073, 10.124], [-6.573, -7.486, 10.146], [-4.311, -7.105, 10.968], [-8.393, -5.978, 11.003], [-8.339, -3.574, 11.068], [-4.3, -0.079, 11.115], [-8.354, -1.147, 11.123], [-4.132, -4.753, 11.159], [-4.22, -2.37, 11.291], [-6.164, -5.96, 12.122], [-10.31, -7.102, 12.222], [-6.113, -3.555, 12.216], [-1.953, -0.065, 12.225], [-1.934, -2.441, 12.257], [-6.163, -1.174, 12.265], [-10.211, -4.796, 12.282], [-8.047, -7.126, 13.224], [-8.005, -4.767, 13.222], [-3.89, -5.963, 13.236], [-8.043, 0.002, 13.241], [-8.018, -2.39, 13.255], [-3.842, -3.6, 13.293], [-3.859, -1.193, 13.311], [-5.77, -4.778, 14.288], [-5.784, -7.142, 14.293], [-5.772, -0.008, 14.332], [-1.597, -1.211, 14.341], [-9.898, -3.585, 14.353], [-9.92, -5.956, 14.353], [-5.76, -2.395, 14.353], [-3.514, -4.775, 15.373], [-7.657, -3.589, 15.354], [-3.498, -2.391, 15.386], [-11.832, -7.142, 15.359], [-7.67, -5.955, 15.351], [-7.66, -1.206, 15.36], [-3.51, -0.004, 15.372], [-5.417, -5.958, 16.408], [-9.56, -4.769, 16.442], [-5.405, -3.586, 16.422], [-1.253, -0.019, 16.42], [-9.56, -7.143, 16.44], [-1.243, -2.394, 16.442], [-5.398, -1.204, 16.433], [-7.303, -7.139, 17.476], [-3.159, -5.963, 17.462], [-7.311, -4.774, 17.458], [-3.146, -1.2, 17.471], [-7.304, -0.022, 17.459], [-3.154, -3.578, 17.467], [-7.303, -2.398, 17.455], [-5.033, -0.021, 18.547], [-5.048, -7.148, 18.526], [-9.202, -5.955, 18.538], [-5.043, -2.395, 18.533], [-0.885, -1.205, 18.533], [-5.055, -4.773, 18.522], [-9.204, -3.581, 18.537]]}, "structure_relaxed_in_r2scan": {"lattice_angstrom": [[-8.308, 0.0, 0.0], [-4.154, -8.308, 0.0], [1.815, 1.797, 35.561]], "species": ["Ni", "Ni", "Ni", "Ni", "Ni", "Ni", "Ni", "Ni", "Ni", "Ni", "Ni", "Ni", "Ni", "Ni", "Ni", "Ni", "Ni", "Ni", "Ni", "Ga", "Ni", "Ni", "Ni", "Ni", "Ni", "Ni", "Ni", "Ni", "As", "As", "As", "As", "In", "In", "In", "In", "As", "As", "As", "As", "Ga", "Ga", "Ga", "Ga", "As", "As", "As", "As", "In", "In", "In", "In", "As", "As", "As", "As", "Ga", "Ga", "Ga", "Ga", "As", "As", "As", "As", "In", "In", "In", "In", "As", "As", "As", "As", "Ga", "Ga", "Ga", "Ga", "As", "As", "As", "As", "In", "In", "In", "In", "As", "As", "Ni", "Ga", "Ni", "Ga", "Ni", "Ga", "As", "Ni", "Ni", "Ni", "Ni", "Ni", "Ni", "As", "Ni", "Ni", "Ni", "Ni", "Ni", "Ni", "Ni", "Ni", "Ni", "Ni", "Ni", "Ni", "Ni", "Ni", "Ni", "Ni", "Ni", "Ni", "Ni", "Ni", "Ni", "Ni", "Ni", "Ni", "Ni", "Ni", "Ni", "Ni", "Ni", "Ni", "Ni", "Ni", "Ni", "Ni", "Ni", "Ni", "Ni", "Ni", "Ni", "Ni", "Ni", "Ni", "Ni", "Ni", "Ni", "Ni", "Ni", "Ni", "Ni"], "cartesian_positions_angstrom": [[-4.625, -6.571, -15.966], [-8.792, -5.384, -15.973], [-8.758, -3.0, -15.966], [-0.45, -0.633, -15.95], [-8.756, -7.76, -15.944], [-4.625, -4.184, -15.946], [-4.599, -1.832, -15.927], [-2.35, -4.184, -14.888], [-6.472, -0.625, -14.86], [-6.493, -7.755, -14.862], [-6.537, -5.372, -14.877], [-10.656, -6.566, -14.881], [-2.339, -1.814, -14.86], [-6.486, -3.012, -14.847], [-8.385, -4.186, -13.921], [-4.239, -7.727, -13.844], [-4.225, -0.666, -13.833], [-8.389, -1.826, -13.846], [-8.444, -6.546, -13.842], [-4.339, -5.408, -13.786], [-4.283, -3.005, -13.766], [-6.256, -6.575, -12.774], [-6.196, -1.803, -12.75], [-1.961, -2.964, -12.719], [-10.357, -5.353, -12.719], [-10.225, -7.71, -12.623], [-1.9, -0.635, -12.609], [-6.195, -4.168, -12.272], [-7.954, -0.482, -11.856], [-7.985, -7.901, -11.851], [-8.54, -4.186, -11.701], [-3.781, -4.007, -11.689], [-10.392, -6.368, -10.342], [-6.208, -5.947, -10.289], [-2.069, -1.927, -10.314], [-6.246, -2.392, -10.254], [-4.14, -6.262, -8.667], [-8.316, -6.213, -8.657], [-4.15, -2.034, -8.662], [-8.327, -2.102, -8.62], [-8.346, -4.169, -7.258], [-4.139, -4.149, -7.31], [-4.158, 0.034, -7.278], [-0.0, -0.016, -7.274], [-2.099, -4.156, -5.907], [-6.229, -4.155, -5.94], [-6.232, 0.006, -5.919], [-2.08, -0.003, -5.921], [-10.385, -6.231, -4.323], [-6.231, -6.231, -4.323], [-6.231, -2.077, -4.323], [-2.077, -2.077, -4.323], [-8.308, -6.231, -2.726], [-4.154, -6.231, -2.726], [-4.154, -2.077, -2.726], [-8.308, -2.077, -2.726], [-8.308, -4.154, -1.363], [-4.154, -4.154, -1.363], [-4.154, 0.0, -1.363], [0.0, 0.0, -1.363], [-2.077, -4.154, 0.0], [-6.231, -4.154, 0.0], [-6.231, 0.0, 0.0], [-2.077, 0.0, 0.0], [-10.385, -6.231, 1.597], [-6.231, -6.231, 1.597], [-6.231, -2.077, 1.597], [-2.077, -2.077, 1.597], [-8.308, -6.231, 3.195], [-4.154, -6.231, 3.195], [-4.154, -2.077, 3.195], [-8.308, -2.077, 3.195], [-8.308, -4.154, 4.557], [-4.154, -4.154, 4.557], [-4.154, 0.0, 4.557], [0.0, 0.0, 4.557], [-2.059, -4.202, 5.907], [-6.243, -4.145, 5.876], [-6.207, 0.016, 5.968], [-2.098, 0.016, 5.954], [-2.589, -2.113, 7.442], [-6.806, -6.175, 7.491], [-5.824, -2.104, 7.499], [-9.747, -6.226, 7.598], [-3.957, -5.827, 8.986], [-8.558, -2.265, 9.131], [-4.168, -3.33, 9.13], [-10.286, -4.318, 9.925], [-6.371, -2.169, 10.004], [-6.386, -4.604, 9.984], [-2.309, -1.496, 10.038], [-10.61, -8.064, 10.056], [-6.568, -7.438, 10.104], [-4.3, -7.108, 10.995], [-8.407, -5.971, 11.048], [-8.333, -3.58, 11.062], [-4.286, -0.072, 11.098], [-8.35, -1.157, 11.153], [-4.13, -4.728, 11.152], [-4.23, -2.36, 11.219], [-6.168, -5.947, 12.143], [-10.311, -7.113, 12.223], [-6.124, -3.557, 12.22], [-1.954, -0.056, 12.222], [-1.945, -2.433, 12.253], [-6.166, -1.169, 12.251], [-10.218, -4.795, 12.261], [-8.046, -7.136, 13.25], [-8.027, -4.769, 13.238], [-3.891, -5.949, 13.234], [-8.051, 0.009, 13.256], [-8.021, -2.389, 13.255], [-3.852, -3.595, 13.3], [-3.866, -1.197, 13.308], [-5.765, -4.773, 14.302], [-5.775, -7.144, 14.301], [-5.769, -0.009, 14.333], [-1.599, -1.216, 14.344], [-9.904, -3.583, 14.345], [-9.918, -5.955, 14.352], [-5.763, -2.389, 14.355], [-3.504, -4.774, 15.393], [-7.656, -3.588, 15.359], [-3.494, -2.395, 15.39], [-11.815, -7.135, 15.378], [-7.653, -5.956, 15.37], [-7.653, -1.202, 15.374], [-3.501, -0.01, 15.393], [-5.407, -5.956, 16.436], [-9.558, -4.768, 16.453], [-5.404, -3.582, 16.439], [-1.246, -0.018, 16.434], [-9.554, -7.141, 16.459], [-1.244, -2.394, 16.461], [-5.401, -1.203, 16.446], [-7.307, -7.141, 17.512], [-3.157, -5.958, 17.497], [-7.314, -4.772, 17.488], [-3.154, -1.203, 17.492], [-7.315, -0.016, 17.497], [-3.16, -3.576, 17.497], [-7.314, -2.392, 17.486], [-5.042, -0.022, 18.582], [-5.056, -7.138, 18.569], [-9.208, -5.956, 18.573], [-5.06, -2.394, 18.563], [-0.904, -1.198, 18.57], [-5.061, -4.766, 18.561], [-9.221, -3.58, 18.567]]}}, {"contact_face": "(111)", "contact_strains_percent": [1.4, -2.5], "area_angstrom2": 103.5, "formula": "As55Ga25In24Ni127", "electron_barrier_eV": 0.02, "hole_barrier_eV": 0.5, "interface_energy_J_per_m2": 0.85, "k_mesh": [4, 2, 1], "largest_force_eV_per_angstrom": 0.054, "relaxation_settled": true, "thickest_mixed_layer_angstrom": 0.6, "contact_atoms": 127, "contact_atoms_over_3.6_angstrom_from_the_semiconductors": 66, "structure_from_the_learned_potential": {"lattice_angstrom": [[8.308, 0.0, 0.0], [0.0, 12.462, 0.0], [2.186, -5.432, 37.546]], "species": ["Ni", "Ni", "Ni", "Ni", "Ni", "Ni", "Ni", "Ni", "Ni", "Ni", "Ni", "Ni", "Ni", "Ni", "Ni", "Ni", "Ni", "Ni", "Ni", "Ni", "As", "As", "As", "As", "As", "As", "Ni", "Ni", "As", "Ni", "Ga", "Ni", "Ni", "Ni", "Ni", "Ni", "Ni", "Ni", "In", "In", "In", "In", "In", "In", "As", "As", "As", "As", "As", "As", "Ga", "Ga", "Ga", "Ga", "Ga", "Ga", "As", "As", "As", "As", "As", "As", "In", "In", "In", "In", "In", "In", "As", "As", "As", "As", "As", "As", "Ga", "Ga", "Ga", "Ga", "Ga", "Ga", "As", "As", "As", "As", "As", "As", "In", "In", "In", "In", "In", "In", "As", "As", "As", "As", "As", "As", "Ga", "Ga", "Ga", "Ga", "Ga", "Ga", "As", "As", "As", "As", "As", "As", "In", "In", "In", "In", "In", "In", "As", "As", "As", "As", "As", "As", "Ga", "Ga", "Ga", "Ga", "Ga", "As", "Ga", "As", "As", "Ni", "Ni", "Ni", "Ni", "Ni", "Ni", "Ni", "Ni", "Ni", "Ni", "Ni", "Ni", "Ni", "Ni", "As", "Ni", "Ni", "As", "Ni", "As", "Ni", "Ni", "Ni", "Ni", "Ni", "Ni", "Ni", "Ni", "Ni", "Ni", "Ni", "Ni", "Ni", "Ni", "Ni", "Ni", "Ni", "Ni", "Ni", "Ni", "Ni", "Ni", "Ni", "Ni", "Ni", "Ni", "Ni", "Ni", "Ni", "Ni", "Ni", "Ni", "Ni", "Ni", "Ni", "Ni", "Ni", "Ni", "Ni", "Ni", "Ni", "Ni", "Ni", "Ni", "Ni", "Ni", "Ni", "Ni", "Ni", "Ni", "Ni", "Ni", "Ni", "Ni", "Ni", "Ni", "Ni", "Ni", "Ni", "Ni", "Ni", "Ni", "Ni", "Ni", "Ni", "Ni", "Ni", "Ni", "Ni", "Ni", "Ni", "Ni", "Ni", "Ni", "Ni", "Ni", "Ni", "Ni", "Ni", "Ni"], "cartesian_positions_angstrom": [[4.976, 5.976, -14.785], [0.851, 8.452, -14.75], [0.873, 5.944, -14.746], [2.932, 9.682, -14.696], [5.046, 3.479, -14.686], [5.021, 10.987, -14.658], [7.115, 12.172, -14.644], [0.935, 0.977, -14.644], [2.991, 2.226, -14.677], [2.95, 4.726, -14.697], [2.923, 7.203, -14.698], [7.112, 7.212, -14.652], [0.885, 3.506, -14.651], [2.958, 12.177, -14.642], [7.141, 9.695, -14.621], [7.154, 2.241, -14.631], [5.072, 0.988, -14.635], [0.91, 10.939, -14.585], [5.029, 8.453, -14.571], [7.076, 4.748, -14.577], [6.086, 6.166, -12.831], [7.883, 0.772, -12.756], [0.81, 7.146, -12.797], [5.771, 9.998, -12.72], [3.696, 3.643, -12.72], [3.453, 8.328, -12.698], [5.8, 2.351, -12.638], [1.648, 2.342, -12.647], [7.805, 3.74, -12.64], [1.452, 9.442, -12.646], [3.729, 0.819, -12.633], [3.596, 10.757, -12.599], [3.746, 6.001, -12.619], [1.538, 4.892, -12.555], [7.874, 10.87, -12.508], [1.638, 12.252, -12.397], [7.192, 8.264, -12.353], [5.827, 12.315, -12.199], [1.98, 10.669, -10.416], [2.301, 5.89, -10.328], [1.887, 1.667, -10.258], [5.975, 1.685, -10.223], [6.475, 7.09, -10.18], [6.312, 10.92, -10.047], [4.337, 6.313, -8.724], [4.08, 10.416, -8.718], [8.132, 1.995, -8.681], [0.178, 6.207, -8.715], [3.96, 2.064, -8.633], [0.089, 10.387, -8.576], [-0.039, 0.0, -7.216], [8.298, 4.127, -7.342], [8.397, 8.251, -7.267], [4.08, 12.448, -7.269], [4.182, 4.194, -7.314], [4.175, 8.352, -7.31], [6.17, -0.007, -5.912], [6.247, 4.15, -5.942], [6.272, 8.306, -5.95], [2.038, 12.464, -5.889], [2.079, 4.163, -5.96], [2.137, 8.312, -5.907], [6.231, 10.385, -4.323], [6.231, 2.077, -4.323], [6.231, 6.231, -4.323], [2.077, 10.385, -4.323], [2.077, 2.077, -4.323], [2.077, 6.231, -4.323], [0.0, 10.385, -2.726], [8.308, 2.077, -2.726], [8.308, 6.231, -2.726], [4.154, 10.385, -2.726], [4.154, 2.077, -2.726], [4.154, 6.231, -2.726], [0.0, 0.0, -1.363], [8.308, 4.154, -1.363], [8.308, 8.308, -1.363], [4.154, 12.462, -1.363], [4.154, 4.154, -1.363], [4.154, 8.308, -1.363], [6.231, 0.0, 0.0], [6.231, 4.154, 0.0], [6.231, 8.308, 0.0], [2.077, 12.462, 0.0], [2.077, 4.154, 0.0], [2.077, 8.308, 0.0], [6.231, 10.385, 1.597], [6.231, 2.077, 1.597], [6.231, 6.231, 1.597], [2.077, 10.385, 1.597], [2.077, 2.077, 1.597], [2.077, 6.231, 1.597], [0.0, 10.385, 3.195], [8.308, 2.077, 3.195], [8.308, 6.231, 3.195], [4.154, 10.385, 3.195], [4.154, 2.077, 3.195], [4.154, 6.231, 3.195], [0.0, 0.0, 4.557], [8.308, 4.154, 4.557], [8.308, 8.308, 4.557], [4.154, 12.462, 4.557], [4.154, 4.154, 4.557], [4.154, 8.308, 4.557], [6.218, -0.01, 6.006], [6.233, 4.161, 5.992], [6.256, 8.384, 5.938], [2.065, 12.465, 5.87], [2.078, 4.113, 5.918], [2.074, 8.218, 5.87], [2.05, 10.335, 7.336], [1.989, 2.037, 7.5], [6.416, 6.31, 7.504], [2.076, 6.166, 7.514], [6.246, 2.079, 7.621], [6.182, 10.39, 7.701], [4.229, 6.686, 8.923], [0.158, 10.242, 9.103], [4.027, 1.904, 9.158], [3.9, 10.381, 9.152], [0.014, 2.026, 9.229], [0.113, 6.134, 9.247], [0.532, 12.325, 10.445], [3.495, 12.404, 10.539], [0.454, 4.071, 10.657], [0.53, 8.152, 10.639], [3.485, 8.386, 10.673], [3.068, 3.498, 10.846], [4.581, 5.624, 10.989], [6.257, 9.035, 11.166], [6.113, 11.965, 11.211], [1.998, 0.337, 12.38], [1.925, 8.064, 12.542], [3.961, 1.841, 12.65], [8.104, 11.759, 12.715], [1.847, 3.048, 12.731], [8.111, 9.193, 12.743], [4.19, 11.855, 12.778], [6.055, 5.54, 12.83], [4.019, 9.313, 12.823], [8.122, 6.74, 12.829], [3.916, 4.336, 12.834], [8.053, 4.223, 12.854], [1.828, 5.554, 12.828], [3.926, 6.843, 12.864], [5.924, 3.2, 12.929], [6.111, 10.469, 12.914], [6.202, 0.898, 12.948], [1.894, 10.483, 12.925], [6.021, 7.888, 13.018], [0.125, 1.618, 13.029], [2.568, 1.76, 14.751], [2.601, 11.761, 14.77], [0.476, 7.999, 14.802], [2.524, 6.785, 14.811], [0.456, 10.49, 14.821], [2.564, 9.232, 14.826], [0.474, 5.514, 14.852], [4.651, 0.584, 14.845], [2.54, 4.295, 14.839], [4.614, 5.554, 14.867], [4.61, 3.036, 14.866], [6.712, 11.783, 14.874], [4.662, 10.526, 14.868], [0.517, 3.037, 14.901], [6.711, 4.291, 14.921], [6.721, 9.246, 14.907], [6.731, 6.738, 14.931], [4.623, 8.022, 14.922], [0.516, 0.478, 14.932], [6.754, 1.829, 15.008], [7.372, 5.523, 16.917], [3.197, 5.536, 16.852], [1.123, 6.778, 16.856], [7.368, 8.013, 16.892], [5.286, 6.765, 16.895], [3.196, 8.006, 16.87], [1.126, 9.248, 16.835], [7.365, 10.512, 16.864], [5.284, 9.266, 16.883], [3.208, 10.498, 16.838], [1.153, 11.714, 16.87], [7.383, 0.529, 16.916], [5.285, 11.771, 16.855], [3.199, 0.539, 16.812], [1.142, 1.781, 16.875], [7.382, 3.055, 16.934], [5.276, 1.797, 16.886], [3.183, 3.032, 16.83], [1.135, 4.297, 16.883], [5.272, 4.284, 16.877], [8.006, 6.777, 18.899], [3.846, 6.768, 18.88], [1.774, 8.013, 18.874], [8.011, 9.261, 18.874], [5.93, 8.016, 18.881], [3.852, 9.254, 18.868], [1.781, 10.481, 18.864], [8.017, 11.738, 18.876], [5.926, 10.504, 18.856], [3.844, 11.748, 18.835], [1.775, 0.524, 18.847], [8.016, 1.791, 18.893], [5.929, 0.542, 18.863], [3.836, 1.787, 18.831], [1.767, 3.043, 18.871], [8.01, 4.286, 18.911], [5.921, 3.044, 18.875], [3.834, 4.285, 18.852], [1.769, 5.543, 18.878], [5.925, 5.524, 18.894], [0.356, 8.018, 20.893], [4.503, 8.009, 20.878], [2.431, 9.254, 20.89], [0.354, 10.508, 20.888], [6.582, 9.255, 20.871], [4.49, 10.507, 20.856], [2.406, 11.737, 20.854], [0.346, 0.53, 20.865], [6.567, 11.736, 20.834], [4.489, 0.533, 20.823], [2.402, 1.775, 20.827], [0.339, 3.037, 20.911], [6.564, 1.81, 20.85], [4.476, 3.029, 20.832], [2.408, 4.301, 20.873], [0.336, 5.524, 20.896], [6.57, 4.278, 20.898], [4.485, 5.521, 20.882], [2.423, 6.766, 20.904], [6.572, 6.78, 20.895]]}, "structure_relaxed_in_r2scan": {"lattice_angstrom": [[8.308, 0.0, 0.0], [0.0, 12.462, 0.0], [2.213, -5.43, 37.615]], "species": ["Ni", "Ni", "Ni", "Ni", "Ni", "Ni", "Ni", "Ni", "Ni", "Ni", "Ni", "Ni", "Ni", "Ni", "Ni", "Ni", "Ni", "Ni", "Ni", "Ni", "As", "As", "As", "As", "As", "As", "Ni", "Ni", "As", "Ni", "Ga", "Ni", "Ni", "Ni", "Ni", "Ni", "Ni", "Ni", "In", "In", "In", "In", "In", "In", "As", "As", "As", "As", "As", "As", "Ga", "Ga", "Ga", "Ga", "Ga", "Ga", "As", "As", "As", "As", "As", "As", "In", "In", "In", "In", "In", "In", "As", "As", "As", "As", "As", "As", "Ga", "Ga", "Ga", "Ga", "Ga", "Ga", "As", "As", "As", "As", "As", "As", "In", "In", "In", "In", "In", "In", "As", "As", "As", "As", "As", "As", "Ga", "Ga", "Ga", "Ga", "Ga", "Ga", "As", "As", "As", "As", "As", "As", "In", "In", "In", "In", "In", "In", "As", "As", "As", "As", "As", "As", "Ga", "Ga", "Ga", "Ga", "Ga", "As", "Ga", "As", "As", "Ni", "Ni", "Ni", "Ni", "Ni", "Ni", "Ni", "Ni", "Ni", "Ni", "Ni", "Ni", "Ni", "Ni", "As", "Ni", "Ni", "As", "Ni", "As", "Ni", "Ni", "Ni", "Ni", "Ni", "Ni", "Ni", "Ni", "Ni", "Ni", "Ni", "Ni", "Ni", "Ni", "Ni", "Ni", "Ni", "Ni", "Ni", "Ni", "Ni", "Ni", "Ni", "Ni", "Ni", "Ni", "Ni", "Ni", "Ni", "Ni", "Ni", "Ni", "Ni", "Ni", "Ni", "Ni", "Ni", "Ni", "Ni", "Ni", "Ni", "Ni", "Ni", "Ni", "Ni", "Ni", "Ni", "Ni", "Ni", "Ni", "Ni", "Ni", "Ni", "Ni", "Ni", "Ni", "Ni", "Ni", "Ni", "Ni", "Ni", "Ni", "Ni", "Ni", "Ni", "Ni", "Ni", "Ni", "Ni", "Ni", "Ni", "Ni", "Ni", "Ni", "Ni", "Ni", "Ni", "Ni", "Ni", "Ni"], "cartesian_positions_angstrom": [[5.016, 5.968, -14.785], [0.858, 8.456, -14.774], [0.892, 5.96, -14.764], [2.935, 9.691, -14.721], [5.046, 3.469, -14.731], [5.031, 10.992, -14.689], [7.128, 12.177, -14.668], [0.941, 0.975, -14.673], [2.982, 2.226, -14.706], [2.965, 4.734, -14.718], [2.947, 7.211, -14.714], [7.12, 7.201, -14.662], [0.895, 3.507, -14.684], [2.968, 12.178, -14.679], [7.145, 9.698, -14.658], [7.153, 2.246, -14.664], [5.077, 0.993, -14.664], [0.917, 10.941, -14.609], [5.032, 8.455, -14.58], [7.106, 4.732, -14.625], [6.109, 6.116, -12.779], [7.87, 0.808, -12.749], [0.794, 7.166, -12.779], [5.758, 10.005, -12.725], [3.686, 3.63, -12.699], [3.456, 8.331, -12.653], [5.782, 2.366, -12.639], [1.639, 2.376, -12.642], [7.731, 3.802, -12.568], [1.438, 9.435, -12.64], [3.721, 0.835, -12.632], [3.581, 10.772, -12.612], [3.759, 5.977, -12.626], [1.506, 4.899, -12.564], [7.873, 10.887, -12.549], [1.626, 12.291, -12.381], [7.154, 8.247, -12.354], [5.816, 12.325, -12.199], [1.96, 10.669, -10.42], [2.284, 5.911, -10.345], [1.892, 1.594, -10.259], [5.988, 1.663, -10.216], [6.435, 7.134, -10.149], [6.301, 10.898, -10.063], [4.31, 6.291, -8.704], [4.066, 10.39, -8.718], [8.145, 2.01, -8.67], [0.157, 6.222, -8.712], [3.963, 2.058, -8.621], [0.078, 10.379, -8.571], [-0.042, -0.004, -7.222], [8.298, 4.138, -7.346], [8.386, 8.254, -7.262], [4.08, 12.431, -7.278], [4.177, 4.182, -7.311], [4.157, 8.341, -7.304], [6.167, -0.007, -5.909], [6.244, 4.15, -5.939], [6.26, 8.309, -5.943], [2.038, 12.463, -5.886], [2.074, 4.159, -5.954], [2.123, 8.31, -5.896], [6.231, 10.385, -4.323], [6.231, 2.077, -4.323], [6.231, 6.231, -4.323], [2.077, 10.385, -4.323], [2.077, 2.077, -4.323], [2.077, 6.231, -4.323], [0.0, 10.385, -2.726], [8.308, 2.077, -2.726], [8.308, 6.231, -2.726], [4.154, 10.385, -2.726], [4.154, 2.077, -2.726], [4.154, 6.231, -2.726], [0.0, 0.0, -1.363], [8.308, 4.154, -1.363], [8.308, 8.308, -1.363], [4.154, 12.462, -1.363], [4.154, 4.154, -1.363], [4.154, 8.308, -1.363], [6.231, 0.0, 0.0], [6.231, 4.154, 0.0], [6.231, 8.308, 0.0], [2.077, 12.462, 0.0], [2.077, 4.154, 0.0], [2.077, 8.308, 0.0], [6.231, 10.385, 1.597], [6.231, 2.077, 1.597], [6.231, 6.231, 1.597], [2.077, 10.385, 1.597], [2.077, 2.077, 1.597], [2.077, 6.231, 1.597], [0.0, 10.385, 3.195], [8.308, 2.077, 3.195], [8.308, 6.231, 3.195], [4.154, 10.385, 3.195], [4.154, 2.077, 3.195], [4.154, 6.231, 3.195], [0.0, 0.0, 4.557], [8.308, 4.154, 4.557], [8.308, 8.308, 4.557], [4.154, 12.462, 4.557], [4.154, 4.154, 4.557], [4.154, 8.308, 4.557], [6.217, -0.005, 5.983], [6.232, 4.164, 5.966], [6.253, 8.388, 5.922], [2.067, 12.484, 5.86], [2.079, 4.111, 5.917], [2.076, 8.211, 5.86], [2.046, 10.344, 7.303], [2.004, 2.039, 7.524], [6.416, 6.307, 7.488], [2.08, 6.162, 7.527], [6.241, 2.091, 7.602], [6.17, 10.399, 7.671], [4.239, 6.696, 8.908], [0.142, 10.26, 9.051], [4.057, 1.938, 9.161], [3.9, 10.407, 9.106], [-0.003, 2.031, 9.221], [0.093, 6.164, 9.222], [0.501, 12.318, 10.437], [3.533, 12.431, 10.533], [0.465, 4.094, 10.625], [0.483, 8.213, 10.602], [3.495, 8.412, 10.637], [3.025, 3.551, 10.819], [4.623, 5.606, 10.962], [6.202, 9.076, 11.145], [6.13, 11.925, 11.179], [1.993, 0.314, 12.345], [1.913, 8.042, 12.498], [3.945, 1.832, 12.665], [8.097, 11.747, 12.738], [1.845, 3.05, 12.743], [8.11, 9.191, 12.755], [4.173, 11.834, 12.802], [6.052, 5.546, 12.837], [4.011, 9.284, 12.833], [8.125, 6.743, 12.837], [3.922, 4.34, 12.832], [8.052, 4.235, 12.834], [1.829, 5.562, 12.836], [3.925, 6.83, 12.857], [5.945, 3.17, 12.867], [6.106, 10.472, 12.938], [6.198, 0.872, 12.933], [1.894, 10.481, 12.891], [6.033, 7.901, 13.008], [0.127, 1.614, 12.992], [2.557, 1.764, 14.77], [2.579, 11.76, 14.794], [0.469, 7.986, 14.813], [2.524, 6.773, 14.818], [0.451, 10.479, 14.844], [2.556, 9.22, 14.838], [0.47, 5.515, 14.867], [4.634, 0.578, 14.853], [2.532, 4.294, 14.846], [4.61, 5.556, 14.871], [4.602, 3.034, 14.864], [6.697, 11.771, 14.893], [4.641, 10.512, 14.879], [0.5, 3.038, 14.904], [6.7, 4.296, 14.912], [6.705, 9.238, 14.919], [6.721, 6.737, 14.938], [4.612, 8.013, 14.927], [0.496, 0.49, 14.931], [6.733, 1.824, 15.01], [7.373, 5.52, 16.928], [3.199, 5.524, 16.867], [1.13, 6.774, 16.88], [7.372, 8.013, 16.913], [5.288, 6.76, 16.905], [3.197, 8.001, 16.888], [1.128, 9.247, 16.849], [7.358, 10.508, 16.888], [5.279, 9.262, 16.896], [3.196, 10.498, 16.86], [1.137, 11.717, 16.882], [7.369, 0.527, 16.928], [5.272, 11.767, 16.87], [3.193, 0.541, 16.836], [1.128, 1.779, 16.882], [7.373, 3.054, 16.942], [5.275, 1.798, 16.9], [3.184, 3.03, 16.855], [1.133, 4.292, 16.896], [5.273, 4.276, 16.882], [8.02, 6.77, 18.929], [3.859, 6.77, 18.898], [1.787, 8.02, 18.9], [8.027, 9.262, 18.898], [5.941, 8.018, 18.899], [3.862, 9.261, 18.891], [1.793, 10.492, 18.894], [8.028, 11.745, 18.907], [5.939, 10.508, 18.882], [3.855, 11.751, 18.862], [1.785, 0.528, 18.872], [8.023, 1.792, 18.916], [5.94, 0.54, 18.887], [3.855, 1.783, 18.864], [1.783, 3.034, 18.896], [8.023, 4.282, 18.929], [5.934, 3.043, 18.904], [3.853, 4.282, 18.881], [1.784, 5.535, 18.904], [5.939, 5.518, 18.912], [0.38, 8.015, 20.927], [4.53, 8.014, 20.905], [2.456, 9.259, 20.927], [0.379, 10.505, 20.912], [6.606, 9.257, 20.9], [4.521, 10.512, 20.89], [2.441, 11.745, 20.893], [0.373, 0.538, 20.906], [6.595, 11.746, 20.876], [4.524, 0.538, 20.865], [2.437, 1.777, 20.872], [0.372, 3.038, 20.946], [6.596, 1.807, 20.895], [4.509, 3.03, 20.874], [2.44, 4.302, 20.908], [0.362, 5.523, 20.935], [6.601, 4.274, 20.931], [4.513, 5.526, 20.908], [2.446, 6.77, 20.935], [6.595, 6.786, 20.925]]}}], "notes_on_the_results": {"notes": ["in cells 2 and 4 the two interfaces together are rich in the semiconductor's anions, as the search could choose among a face's endings and add atoms; a real contact with fewer to draw on could have another barrier", "at electron barriers under 0.17 eV the Fermi level is inside r²SCAN's own conduction band, whose electrons may hold the barrier up", "in 1 of its 4 cells the two crystals have mixed, so the interface isn't abrupt: the barrier there is that of the mixed layer found, and not of the contact's own crystal and face, and the interface energy includes the heat of that reaction, as far as this thin cell and short search let it go", "the search could add or remove atoms at the chemical potentials given, as if from a reservoir, and the interface energy includes what that gained; had the two crystals been their only source, with pure elements left over or the alloy's proportions shifted, the same cells would give 0.78 J/m², or less if those elements reacted in turn", "along (001) this ordered alloy is a stack of pure planes, and the search tried only three of each face's four endings, so which parent compound's layer meets the contact, and a surplus of up to a plane, may come from that limit or from only a slight preference", "the calculated gap is 0.2 to 0.4 eV narrower than the measured one", "the learned potential has no spin; in r²SCAN the moments were started parallel, and some may have turned over; no other start was tried, though another order may lie lower, and the real crystal may be antiferromagnetic or nonmagnetic"]}, "run_times": ["structure search with the learned potential PET-MAD, 10 runs (107 to 231 atoms): 556 to 1,325 s each on 16 vCPUs (AMD EPYC, Intel Xeon).", "r²SCAN relaxation in our DFT code, 2 runs (225 to 231 atoms): 735 to 892 s each on 60 vCPUs (Intel Xeon).", "r²SCAN single point in our DFT code (225 atoms): 19,232 s on 60 vCPUs (Intel Xeon).", "r²SCAN relaxation in our DFT code, 2 runs (110 to 149 atoms): 243 to 610 s each on 16 vCPUs (Intel Xeon).", "r²SCAN single point in our DFT code, 3 runs (110 to 231 atoms): 373 to 1,820 s each on 60 vCPUs (AMD EPYC, Intel Xeon).", "r²SCAN relaxation of the bulk contact, strained and unstrained, in our DFT code, 4 runs (1 atoms): 58 to 119 s each on 4 vCPUs (Intel Xeon)."]}